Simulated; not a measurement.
{"formula": "Pb3Zr2TiO9", "space_group": "Cm", "property": "shifts of the vibrations at Γ with pressure", "method": {"name": "harmonic modes at Γ, from force constants by perturbation theory in r²SCAN, in cells with 2% less and more volume, with the shape and atoms relaxed", "program": "The DFT code, with our own scripts for the modes and their slopes", "known_error": "In our tests on 14 insulators without moments, half of 62 measured slopes, all under 10 cm⁻¹ per GPa, were met within 0.4, and nine in ten within 1.1."}, "notes": ["A Grüneisen parameter is −d ln ν/d ln V, and a slope is that times the frequency over the bulk modulus, both at zero pressure and 0 K.", "Under 50 cm⁻¹ neither a Grüneisen parameter nor a slope counts as a value, since a small error in the forces can change them much.", "In our tests, two codes' Grüneisen parameters differed by up to 0.15 for lines above 170 cm⁻¹, and mostly by up to 0.4 for those from 90 to 150, and none under 90 was compared. For a line near 90 cm⁻¹ that pressure softens fast, they were −5.9 and −4.4.", "Polar modes are taken at their transverse frequencies.", "The cell's angles change too, so the axes' changes needn't add up to the volume's.", "Wavevectors q are in the reciprocal axes of the conventional cell.", "The vibrations are calculated without spin–orbit coupling, which can shift them with such heavy atoms.", "The remaining notes are on the crystal's structure and ground state.", "In a wide-gap oxide of Ti, V, Nb, Ta, Mo or W, the gap in r²SCAN is typically 0 to 15% below the measured edge of absorption, by our tests.", "With spin–orbit coupling a gap in r²SCAN is usually too narrow, so it needn't be nearer the real one than the gap without."], "caution": "Some of these results are doubtful; see the notes after them.", "values": {"highest_mode_slope_cm-1_per_GPa": 7.8, "highest_mode_gruneisen_parameter": 1.27, "least_gruneisen_parameter_of_modes_from_50_cm-1": -2.01, "modes": [{"frequency_cm-1": 31, "symmetry": "A″", "allowed_in": "Raman and infrared", "gruneisen_parameter": null, "slope_cm-1_per_GPa": null, "kinetic_energy_and_motion": "Pb 90%"}, {"frequency_cm-1": 40, "symmetry": "A″", "allowed_in": "Raman and infrared", "gruneisen_parameter": null, "slope_cm-1_per_GPa": null, "kinetic_energy_and_motion": "Pb 94%"}, {"frequency_cm-1": 63, "symmetry": "A′", "allowed_in": "Raman and infrared", "gruneisen_parameter": 0.2, "slope_cm-1_per_GPa": 0.1, "kinetic_energy_and_motion": "Pb 82%"}, {"frequency_cm-1": 66, "symmetry": "A′", "allowed_in": "Raman and infrared", "gruneisen_parameter": 0.0, "slope_cm-1_per_GPa": 0.0, "kinetic_energy_and_motion": "Pb 89%"}, {"frequency_cm-1": 76, "symmetry": "A′", "allowed_in": "Raman and infrared", "gruneisen_parameter": -0.6, "slope_cm-1_per_GPa": -0.4, "kinetic_energy_and_motion": "O 42%, Pb 39%, Zr 15%"}, {"frequency_cm-1": 83, "symmetry": "A″", "allowed_in": "Raman and infrared", "gruneisen_parameter": -1.0, "slope_cm-1_per_GPa": -0.7, "kinetic_energy_and_motion": "O 44%, Pb 35%, Zr 17%"}, {"frequency_cm-1": 84, "symmetry": "A′", "allowed_in": "Raman and infrared", "gruneisen_parameter": 1.0, "slope_cm-1_per_GPa": 0.7, "kinetic_energy_and_motion": "Pb 88%"}, {"frequency_cm-1": 92, "symmetry": "A′", "allowed_in": "Raman and infrared", "gruneisen_parameter": 1.2, "slope_cm-1_per_GPa": 0.9, "kinetic_energy_and_motion": "Pb 84%"}, {"frequency_cm-1": 117, "symmetry": "A″", "allowed_in": "Raman and infrared", "gruneisen_parameter": -0.3, "slope_cm-1_per_GPa": -0.3, "kinetic_energy_and_motion": "Zr 59%, O 32%"}, {"frequency_cm-1": 123, "symmetry": "A″", "allowed_in": "Raman and infrared", "gruneisen_parameter": -0.9, "slope_cm-1_per_GPa": -0.9, "kinetic_energy_and_motion": "O 60%, Ti 19%, Zr 18%"}, {"frequency_cm-1": 127, "symmetry": "A′", "allowed_in": "Raman and infrared", "gruneisen_parameter": 0.1, "slope_cm-1_per_GPa": 0.1, "kinetic_energy_and_motion": "Zr 55%, O 23%, Pb 21%"}, {"frequency_cm-1": 137, "symmetry": "A′", "allowed_in": "Raman and infrared", "gruneisen_parameter": 0.1, "slope_cm-1_per_GPa": 0.1, "kinetic_energy_and_motion": "Zr 46%, Pb 30%, O 19%"}, {"frequency_cm-1": 156, "symmetry": "A′", "allowed_in": "Raman and infrared", "gruneisen_parameter": -0.1, "slope_cm-1_per_GPa": -0.1, "kinetic_energy_and_motion": "O 36%, Ti 32%, Pb 23%"}, {"frequency_cm-1": 178, "symmetry": "A″", "allowed_in": "Raman and infrared", "gruneisen_parameter": -2.01, "slope_cm-1_per_GPa": -3.0, "kinetic_energy_and_motion": "O 95%"}, {"frequency_cm-1": 188, "symmetry": "A″", "allowed_in": "Raman and infrared", "gruneisen_parameter": -1.54, "slope_cm-1_per_GPa": -2.4, "kinetic_energy_and_motion": "O 72%, Zr 22%"}, {"frequency_cm-1": 205, "symmetry": "A′", "allowed_in": "Raman and infrared", "gruneisen_parameter": 1.02, "slope_cm-1_per_GPa": 1.8, "kinetic_energy_and_motion": "Zr 65%, O 29%"}, {"frequency_cm-1": 213, "symmetry": "A′", "allowed_in": "Raman and infrared", "gruneisen_parameter": -0.16, "slope_cm-1_per_GPa": -0.3, "kinetic_energy_and_motion": "Zr 50%, O 43%"}, {"frequency_cm-1": 222, "symmetry": "A″", "allowed_in": "Raman and infrared", "gruneisen_parameter": -0.31, "slope_cm-1_per_GPa": -0.6, "kinetic_energy_and_motion": "O 71%, Zr 27%"}, {"frequency_cm-1": 235, "symmetry": "A″", "allowed_in": "Raman and infrared", "gruneisen_parameter": -0.18, "slope_cm-1_per_GPa": -0.3, "kinetic_energy_and_motion": "O 99%"}, {"frequency_cm-1": 237, "symmetry": "A″", "allowed_in": "Raman and infrared", "gruneisen_parameter": -0.14, "slope_cm-1_per_GPa": -0.3, "kinetic_energy_and_motion": "O 84%"}, {"frequency_cm-1": 239, "symmetry": "A′", "allowed_in": "Raman and infrared", "gruneisen_parameter": 0.66, "slope_cm-1_per_GPa": 1.3, "kinetic_energy_and_motion": "O 53%, Ti 26%, Zr 17%"}, {"frequency_cm-1": 247, "symmetry": "A′", "allowed_in": "Raman and infrared", "gruneisen_parameter": -0.4, "slope_cm-1_per_GPa": -0.8, "kinetic_energy_and_motion": "O 73%, Zr 26%"}, {"frequency_cm-1": 267, "symmetry": "A′", "allowed_in": "Raman and infrared", "gruneisen_parameter": 0.18, "slope_cm-1_per_GPa": 0.4, "kinetic_energy_and_motion": "O 71%, Ti 18%"}, {"frequency_cm-1": 270, "symmetry": "A″", "allowed_in": "Raman and infrared", "gruneisen_parameter": -0.17, "slope_cm-1_per_GPa": -0.4, "kinetic_energy_and_motion": "O 91%"}, {"frequency_cm-1": 275, "symmetry": "A″", "allowed_in": "Raman and infrared", "gruneisen_parameter": -0.13, "slope_cm-1_per_GPa": -0.3, "kinetic_energy_and_motion": "O 97%"}, {"frequency_cm-1": 295, "symmetry": "A′", "allowed_in": "Raman and infrared", "gruneisen_parameter": -0.84, "slope_cm-1_per_GPa": -2.1, "kinetic_energy_and_motion": "O 98%"}, {"frequency_cm-1": 314, "symmetry": "A′", "allowed_in": "Raman and infrared", "gruneisen_parameter": -0.33, "slope_cm-1_per_GPa": -0.9, "kinetic_energy_and_motion": "O 91%"}, {"frequency_cm-1": 316, "symmetry": "A″", "allowed_in": "Raman and infrared", "gruneisen_parameter": 0.54, "slope_cm-1_per_GPa": 1.4, "kinetic_energy_and_motion": "O 96%"}, {"frequency_cm-1": 317, "symmetry": "A″", "allowed_in": "Raman and infrared", "gruneisen_parameter": -0.77, "slope_cm-1_per_GPa": -2.0, "kinetic_energy_and_motion": "O 55%, Ti 44%"}, {"frequency_cm-1": 325, "symmetry": "A′", "allowed_in": "Raman and infrared", "gruneisen_parameter": -0.38, "slope_cm-1_per_GPa": -1.0, "kinetic_energy_and_motion": "O 99%"}, {"frequency_cm-1": 344, "symmetry": "A′", "allowed_in": "Raman and infrared", "gruneisen_parameter": -0.79, "slope_cm-1_per_GPa": -2.3, "kinetic_energy_and_motion": "O 62%, Ti 37%"}, {"frequency_cm-1": 419, "symmetry": "A′", "allowed_in": "Raman and infrared", "gruneisen_parameter": 0.22, "slope_cm-1_per_GPa": 0.8, "kinetic_energy_and_motion": "O 77%, Zr 21%"}, {"frequency_cm-1": 459, "symmetry": "A′", "allowed_in": "Raman and infrared", "gruneisen_parameter": 0.65, "slope_cm-1_per_GPa": 2.5, "kinetic_energy_and_motion": "O 72%, Ti 23%"}, {"frequency_cm-1": 493, "symmetry": "A″", "allowed_in": "Raman and infrared", "gruneisen_parameter": 0.54, "slope_cm-1_per_GPa": 2.2, "kinetic_energy_and_motion": "O 89%; stretches Ti–O"}, {"frequency_cm-1": 502, "symmetry": "A″", "allowed_in": "Raman and infrared", "gruneisen_parameter": 2.84, "slope_cm-1_per_GPa": 12.0, "kinetic_energy_and_motion": "O 95%"}, {"frequency_cm-1": 510, "symmetry": "A″", "allowed_in": "Raman and infrared", "gruneisen_parameter": 2.47, "slope_cm-1_per_GPa": 10.6, "kinetic_energy_and_motion": "O 95%"}, {"frequency_cm-1": 516, "symmetry": "A′", "allowed_in": "Raman and infrared", "gruneisen_parameter": 2.16, "slope_cm-1_per_GPa": 9.4, "kinetic_energy_and_motion": "O 92%"}, {"frequency_cm-1": 551, "symmetry": "A′", "allowed_in": "Raman and infrared", "gruneisen_parameter": 1.96, "slope_cm-1_per_GPa": 9.1, "kinetic_energy_and_motion": "O 96%"}, {"frequency_cm-1": 562, "symmetry": "A′", "allowed_in": "Raman and infrared", "gruneisen_parameter": 1.71, "slope_cm-1_per_GPa": 8.1, "kinetic_energy_and_motion": "O 95%"}, {"frequency_cm-1": 598, "symmetry": "A′", "allowed_in": "Raman and infrared", "gruneisen_parameter": -0.16, "slope_cm-1_per_GPa": -0.8, "kinetic_energy_and_motion": "O 90%; stretches Ti–O"}, {"frequency_cm-1": 703, "symmetry": "A′", "allowed_in": "Raman and infrared", "gruneisen_parameter": 1.26, "slope_cm-1_per_GPa": 7.5, "kinetic_energy_and_motion": "O 95%"}, {"frequency_cm-1": 726, "symmetry": "A′", "allowed_in": "Raman and infrared", "gruneisen_parameter": 1.27, "slope_cm-1_per_GPa": 7.8, "kinetic_energy_and_motion": "O 91%; stretches Ti–O"}], "bulk_modulus_GPa": 119, "percent_change_of_axes_for_1_percent_of_volume": {"a": 0.51, "b": 0.29, "c": 0.21}}, "structure": {"cell": {"a": 5.96, "b": 5.84, "c": 12.179, "beta": 90.65}, "sites": [["Pb", "2a", 0, 0, 0], ["Pb", "2a", 0.0036, 0, 0.3425], ["Pb", "2a", 0.0024, 0, 0.6864], ["Zr", "2a", 0.4472, 0, 0.1843], ["Zr", "2a", 0.4486, 0, 0.5276], ["Ti", "2a", 0.4715, 0, 0.8564], ["O", "2a", 0.3997, 0, 0.0159], ["O", "2a", 0.403, 0, 0.7053], ["O", "2a", 0.4046, 0, 0.3602], ["O", "4b", 0.1586, 0.2517, 0.8633], ["O", "4b", 0.1656, 0.2363, 0.1965], ["O", "4b", 0.1679, 0.2369, 0.5393]], "relaxed_in": "r²SCAN", "starting_structure": "a calculated one from the Materials Project"}, "ground_state": {"method": "r²SCAN", "program": "dft", "energy_above_hull_meV_per_atom": 32, "magnetic_order": "none"}, "notes_on_the_results": {"notes": ["Its harmonic spectrum, by frozen waves, has a mode of 49i cm⁻¹ at q = (1, 0, 1/2), so the crystal may distort at 0 K, and all of this is for the undistorted structure."]}, "run_times": {"this_property": ["r²SCAN relaxation in a fixed cell, 7 runs (15 atoms, 196 k-points): from 23 s (4 steps) to 56 s (8 steps) on 16 vCPUs (AMD EPYC), summing to 4.6 min.", "r²SCAN DFPT Γ-point phonons with their ground state, 3 runs (15 atoms, 50 k-points): 33 to 41 s each on 16 vCPUs (AMD EPYC), summing to 1.8 min.", "Together these used 1.7 vCPU-hours."]}}